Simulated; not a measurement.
{"formula": "Y5AgS8", "space_group": "I-4", "property": "spin–orbit splittings at the band edges", "method": {"name": "r²SCAN with spin–orbit coupling", "program": "dft", "known_error": "In our tests on 11 semiconductors with no atom heavier than tellurium, r²SCAN's split-off energies were typically 5% under the measured ones (in Carrier and Wei, arXiv:cond-mat/0403409), while its gaps are usually too narrow, and its spin splittings have had only one test against measurement (Sakano et al., arXiv:1205.3005)."}, "notes": ["The bands, and so the gap, were made self-consistent with spin–orbit coupling, with no atom moved.", "Coordinates of k are in the reciprocal axes of the conventional cell.", "The remaining notes are on the crystal's structure and ground state.", "r²SCAN puts Cu's and Ag's filled d levels too high, so such a compound's gap is typically 0.6 to 1.1 eV too narrow, and can close."], "values": {"r²SCAN_gap_without_the_coupling_eV": 1.98, "r²SCAN_gap_with_the_coupling_eV": 1.97, "valence_top_at": "zone-boundary point k = (0.5, 0.5, 0)", "conduction_bottom_at": "Γ", "valence_spin_splitting_meV": 0, "valence_spin_splitting_coefficient_α_eV_Å": "under 0.05", "conduction_spin_splitting_meV": 0, "conduction_spin_splitting_coefficient_α_eV_Å": "under 0.05"}, "structure": {"cell": {"a": 8.346, "c": 8.357}, "sites": [["Ag", "2a", 0, 0, 0], ["Y", "2c", 0, 0.5, 0.25], ["Y", "8g", 0.1378, 0.2531, 0.6317], ["S", "8g", 0.0675, 0.3185, 0.9465], ["S", "8g", 0.0715, 0.1884, 0.3199]], "relaxed_in": "r²SCAN", "starting_structure": "a calculated one from the Alexandria database"}, "ground_state": {"method": "r²SCAN", "program": "dft", "energy_above_hull_meV_per_atom": 49, "magnetic_order": "none"}, "notes_on_the_results": {"notes": ["Without the coupling, neither edge is a threefold level that lies clear of the other bands, so no split-off energy is given.", "Spins at the valence edge: the band's two branches lie within 1 meV of each other. Near the zone-boundary point k = (0.5, 0.5, 0) they have no splitting that is linear in k, or one with a coefficient under 0.05 eV Å. The fit gives about 0.031, which is too small to be resolved here.", "Spins at the conduction edge: the band's two branches lie within 1 meV of each other. Near Γ they have no splitting that is linear in k, or one with a coefficient under 0.05 eV Å. The fit gives about 0.030, which is too small to be resolved here."]}, "run_times": {"this_property": ["r²SCAN+SOC single point with band energies (14 atoms, 32 k-points, with a search for the band edges over many further k-points): 38 s on 16 vCPUs (AMD EPYC)."]}}